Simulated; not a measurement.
{"property": "adsorption energy", "adsorbate": "BCl3", "adsorbate_name": "boron trichloride", "adsorbate_formula": "BCl3", "surface": "bare monoclinic HfO₂(001)", "series": ["Adsorption of chlorinating gases on bare monoclinic HfO₂(001), changing the gas", "Adsorption of BCl3 on bare HfO₂, changing its form and face", "Adsorption of BCl3 on monoclinic HfO₂(001), changing how the surface is ended"], "definition": "The energy of the slab with one adsorbate, less those of the relaxed clean slab and the free adsorbate, so that a negative one means binding. It has no zero-point, thermal or spin–orbit term.", "method": "Plane-wave PAW DFT, with a dipole correction and Gaussian smearing of 0.01 eV, extrapolated to none. r²SCAN+rVV10 relaxed the slabs at a cutoff of 570 eV with the Γ point. rev-vdW-DF2, RPBE-D3, HSE06-D3 and ωB97M-V are self-consistent single points on those structures, at 510 eV (570 for ωB97M-V). D3 is the dftd3 library's, with zero damping for RPBE and Becke–Johnson damping for HSE06. The free adsorbate is in a box, at Γ. The DFT code's cutoffs are the middle of a smooth edge, and its single points have its search for lower electronic states. The slab's runs have no spin, and that with the adsorbate was tested for a magnetic state.", "slab": "The slab was cut from the bulk crystal, with 4 trilayers, of which the lowest is held. Its back is bare and relaxed. Its cell has 64 O and 32 Hf, and one adsorbate on one side, which is 0.95 per nm².", "search": "The learned potential PET-MAD with D3 and another learned potential proposed poses from 208 starts and 48 further moves. DFT took a few steps in 12 trials, and went on to relax 5. The search was for the whole molecule, and didn't look for its reactions, whose products may lie much lower. Starts were put in contact, so a barrier may lie between the gas and a structure here.", "known_errors": "Against 25 measured energies of small molecules on bare MgO, TiO₂ and ZnO, r²SCAN+rVV10 passed our check. It missed them by 0.12 eV on average (20% of their mean), always binding too strongly, and changes between like cases by 0.08 eV (23%). The other methods' errors in the energies were 9% in rev-vdW-DF2, 17% in RPBE-D3, 24% in HSE06-D3 and 19% in ωB97M-V. None of those adsorbates had B or Cl, so this case counts as unchecked. In 76 adsorptions of molecules on silicon and, less often, its oxide and nitride, mostly weak ones, the mean differences from our values corrected to CCSD(T) were 8% (0.05 eV) for r²SCAN+rVV10, 10% for rev-vdW-DF2, 12% for ωB97M-V, 15% for RPBE-D3 and 17% for HSE06-D3. In 70 random cases, two searches that were at least as thorough as this one differed by over 0.05 eV in five (by up to 1.2 eV, or about 50%), and in a sixth only one of them found a minimum with the molecule whole. So a lower structure is missed in a few per cent or more. In 25 cases, 1.3 to 2 times the area moved the energy by 0.02 eV on average (1%), and 0.19 at most. In 27 cases on nine crystalline faces, a slab half as thick again moved it by 0.01 eV on average (1%) and 0.08 at most, but on rutile TiO₂(110) the thickness moved it by up to 0.3 eV (12%).", "notes": ["The energies here count from a higher, metastable form."], "adsorption_energy_eV": {"r²SCAN+rVV10": -3.03, "rev-vdW-DF2": -2.56, "RPBE-D3": -2.11, "HSE06-D3": -3.15, "ωB97M-V": -3.11}, "agreement": "The 5 functionals agree on the sign. They span 1.04 eV, or 34% of r²SCAN+rVV10's value.", "lower_product_from_another_start": {"about": "So in r²SCAN+rVV10 the whole adsorbate is at best metastable. The barrier to this wasn't calculated and may be high, and other products may lie lower.", "binding": "It is split into BCl2 (bonded to the surface's Hf and O) and Cl (bonded to the surface's Hf). Within the adsorbate 1 B–Cl bond opened.", "energy_from_the_same_zero_eV": {"r²SCAN+rVV10": -4.66, "rev-vdW-DF2": -3.98, "RPBE-D3": -3.38, "HSE06-D3": -4.8, "ωB97M-V": -4.79}}, "in_r²SCAN+rVV10": {"geometry": {"about": "A bond here is a distance within 0.4 Å of the sum of two covalent radii, or 0.3 Å with H.", "binding": "Its B is bonded to 1 O of the surface; 2 of its Cl are each bonded to 2 Hf of the surface. Within the slab 1 Hf–O bond opened and 1 Hf–O bond formed.", "bonds_to_the_surface": {"adsorbate B (which had bonds to 3 Cl) to surface O (which had bonds to 2 Hf)": {"ang": [1.39], "bond_index_ICOBI": [1.02]}, "adsorbate Cl (which had bonds to 1 B) to surface Hf (which had bonds to 5 O)": {"ang": [2.72, 2.79], "bond_index_ICOBI": [0.35, 0.34]}, "adsorbate Cl (which had bonds to 1 B) to surface Hf (which had bonds to 6 O)": {"ang": [3.06, 3.09], "bond_index_ICOBI": [0.16, 0.13]}}, "height_of_its_lowest_Cl_over_the_outermost_O_ang": 0.78, "its_most_changed_bonds_free_and_adsorbed_ang": {"B–Cl": [[1.739, 2.032], [1.739, 1.966], [1.739, 1.778]]}, "angles_free_and_adsorbed_deg": {"at its bonded B": [[120.0, 120.0, 120.0], [94.7, 109.1, 110.9]]}, "largest_move_in_the_slab_but_for_H_ang": {"O": 1.75}, "shortest_distance_to_its_periodic_images_ang": 7.62}, "parts_of_the_energy_eV": {"straining_the_slab": 1.62, "straining_the_adsorbate": 2.83, "joining_the_two_in_those_shapes": -7.48}, "rVV10's_term_within_the_whole_eV": -0.48, "bader_charges_e": {"net_on_the_adsorbate's_atoms": 0.08, "at_its_closest_bonds_before_and_after": {"adsorbate B (which had bonds to 3 Cl)": [2.12, 2.15], "surface O (which had bonds to 2 Hf)": [-1.32, -1.55], "surface Hf (which had bonds to 5 O)": [2.65, 2.6], "adsorbate Cl (which had bonds to 1 B)": [-0.71, -0.67]}}, "dipole_of_the_free_adsorbate_debye": 0.0, "shift_of_the_vacuum_level_on_adsorption_eV": 0.34, "vibrations": {"about": "Harmonic and unscaled. The slab is fixed but for atoms bonded to the adsorbate (unless 6.5 or more times as heavy as their partner), so some modes are partly the slab's. The zero-point change is with all of it fixed. The adsorbed list has only modes with over 12% of their kinetic energy on the adsorbate. Modes against the surface are rough, and those under 100 cm⁻¹ aren't listed.", "free_per_cm": [956, 953, 471, 455, 254, 254], "adsorbed_per_cm": [1135, 761, 581, 546, 395, 374, 317, 259, 233, 231, 203, 195, 192, 174, 155, 145, 132, 126], "change_of_zero_point_energy_on_adsorption_eV": 0.03}, "other_relaxed_structures": [{"binding": "Its B is bonded to 1 O of the surface; 1 of its Cl is bonded to 1 Hf of the surface; 1 of its Cl is bonded to 2 Hf of the surface.", "closest_bonds": ["adsorbate B (which had bonds to 3 Cl) to surface O (which had bonds to 2 Hf), 1.39 Å", "adsorbate Cl (which had bonds to 1 B) to surface Hf (which had bonds to 5 O), 2.71 Å"], "energy_from_the_same_zero_eV": -2.87}], "structure": {"about": "In Å, from the slab's nearest atom, with z along the outward normal.", "cell_ang": [[10.179, 0.0, 0.0], [0.0, 10.368, 0.0], [0.0, 0.0, 31.0]], "adsorbate": ["B -0.81 0.23 1.10", "Cl -0.20 -0.19 2.71", "Cl -2.48 -0.85 0.65", "Cl -1.76 1.95 1.20"], "nearest_atoms_of_the_slab": ["O 0.00 0.00 0.00", "Hf -3.45 1.30 -0.84", "O 0.80 2.64 -0.08", "O -2.04 2.35 -1.71", "O -4.55 -2.88 -0.07", "Hf -0.23 -1.75 -1.22", "O -1.92 -2.79 -1.67", "Hf -0.59 3.65 -1.10", "O -4.09 -0.34 -1.94", "O -4.68 2.48 0.01", "Hf 1.74 1.06 -0.89", "O -1.78 5.02 -0.29", "Hf -3.25 -4.07 -0.95", "O -1.31 -0.66 -2.85", "Hf -5.64 -1.53 -1.15", "O 0.72 -3.04 -0.04"]}}, "orbital_levels_from_the_vacuum_eV": {"about": "A thin slab's edges differ from a thick crystal's, and may be those of either face. An empty level within 1.2 eV of the vacuum is left out.", "r²SCAN+rVV10": {"clean_slab_over_the_whole_zone": {"highest_filled": -7.39, "lowest_empty": -3.16}, "free_adsorbate": {"highest_filled": -8.0, "lowest_empty": -2.4}, "with_the_adsorbate_on_the_mesh": {"highest_filled": -7.64, "lowest_empty": -3.49, "shares_of_those_on_the_adsorbate": [0.1, 0.0]}}, "HSE06": {"clean_slab_over_the_whole_zone": {"highest_filled": -8.09, "lowest_empty": -2.76}, "free_adsorbate": {"highest_filled": -8.71, "lowest_empty": -2.19}, "with_the_adsorbate_on_the_mesh": {"highest_filled": -8.35, "lowest_empty": -3.12, "shares_of_those_on_the_adsorbate": [0.14, 0.0]}}}, "runs_below": "They are those on the slab with its adsorbate, and any that ran out of memory. The references' had like inputs, and are left out with their warnings. The first steps were stopped after six on purpose, which the DFT code can call a failure.", "run_times": ["relaxations with a learned potential, and not DFT (100 atoms): 30 s on one shared H100.", "search for poses with the learned potential PET-MAD-S 1.6.0 and D3 (100 atoms): 606 s on 16 vCPUs (AMD EPYC).", "r²SCAN+rVV10 first steps from several poses in the DFT code, 4 runs (100 atoms): 195 to 467 s each on 8 vCPUs (AMD EPYC, Intel Xeon).", "r²SCAN+rVV10 relaxation, 2 runs (100 atoms): 104 to 168 s each on 8 vCPUs (AMD EPYC).", "r²SCAN+rVV10 forces at displaced structures, for vibrations, in the DFT code (100 atoms): 1,486 s on 8 vCPUs (AMD EPYC).", "r²SCAN+rVV10 single point, 3 runs (100 atoms): 168 to 215 s each on 8 vCPUs (AMD EPYC).", "rev-vdW-DF2 and RPBE single points, 2 runs (100 atoms): 41 to 123 s each on 8 vCPUs (AMD EPYC, Intel Xeon).", "HSE06 single point, 2 runs (100 atoms): 910 to 1,111 s each on 8 vCPUs (Intel Xeon).", "run in the DFT code that needed more memory, 2 runs: 811 to 907 s each on 8 vCPUs (AMD EPYC).", "ωB97M-V single point, 2 runs (100 atoms): 1,364 to 1,455 s each on 16 vCPUs (Intel Xeon)."]}